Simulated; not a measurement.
{"formula": "Eu3Ag2In9", "space_group": "Immm", "property": "electric field gradients and quadrupole couplings", "method": {"name": "r²SCAN", "program": "dft", "known_error": "In our tests on 74 crystals, none a known magnet or with a U, 83 quadrupole couplings lay typically 10% from the measured ones, but small ones can be far off, and in four salts with nearly degenerate d orbitals Fe's Mössbauer splittings were mostly 1.6 to 3 times too large."}, "notes": ["The gradients are for atoms at rest. Vzz is the tensor's principal value of largest size. A coupling is the size of eQVzz/h, for the isotope's tabulated quadrupole moment Q (Stone, IAEA, INDC(NDS)-0833, 2021). A site's number counts its element's sites in the structure's order.", "Spin–orbit coupling is left out, which can move the gradients at and beside Eu and In. In our tests it moved some heavy elements' by next to nothing, and Bi's in Bi₂Se₃ by over half.", "We haven't compared a gradient at Eu with measurement, so the known error doesn't cover it.", "The gradients are those of the magnetic state, whose order, uneven filling of the orbitals or slight distortion can give a site a gradient or an asymmetry that the structure's symmetry forbids. Where it makes a site's atoms differ, the largest is given. An NQR line leaves out the hyperfine field of that order, which would split it.", "The remaining notes are on the crystal's structure and ground state.", "r²SCAN puts Eu's filled 4f levels too high, which narrows the gap of a compound of divalent Eu or closes it, and its volume can be 5% too small.", "r²SCAN can choose the wrong magnetic order in a metal."], "caution": "Some of these results are doubtful; see the notes after them.", "values": {"sites": {"Eu1": {"Vzz_1e21_V_per_m2": 4.07, "asymmetry": 0.76, "isotope": "151Eu", "quadrupole_coupling_size_MHz": 88.8, "highest_NQR_line_MHz": 24.5}, "Eu2": {"Vzz_1e21_V_per_m2": 3.07, "asymmetry": 0.02, "isotope": "151Eu", "quadrupole_coupling_size_MHz": 67.0, "highest_NQR_line_MHz": 20.1}, "Ag": {"Vzz_1e21_V_per_m2": -0.92, "asymmetry": 0.05}, "In1": {"Vzz_1e21_V_per_m2": 2.36, "asymmetry": 0.54, "Vzz_axis": "along b", "isotope": "115In", "quadrupole_coupling_size_MHz": 44.0, "highest_NQR_line_MHz": 7.16}, "In2": {"Vzz_1e21_V_per_m2": 9.25, "asymmetry": 0.92, "isotope": "115In", "quadrupole_coupling_size_MHz": 173, "highest_NQR_line_MHz": 26.7}, "In3": {"Vzz_1e21_V_per_m2": -3.63, "asymmetry": 0.61, "Vzz_axis": "along a", "isotope": "115In", "quadrupole_coupling_size_MHz": 67.8, "highest_NQR_line_MHz": 10.9}}}, "structure": {"cell": {"a": 4.789, "b": 10.713, "c": 13.919}, "sites": [["Eu", "2a", 0, 0, 0], ["Eu", "4i", 0, 0, 0.3018], ["Ag", "4h", 0, 0.1807, 0.5], ["In", "2d", 0.5, 0, 0.5], ["In", "8l", 0, 0.2845, 0.1416], ["In", "8l", 0, 0.3667, 0.3492]], "relaxed_in": "r²SCAN", "starting_structure": "a calculated one from the Open Quantum Materials Database"}, "ground_state": {"method": "r²SCAN", "program": "dft", "energy_above_hull_meV_per_atom": 0, "magnetic_order": "antiferromagnetic", "kind_of_order_is_decided_in_this_method": false}, "notes_on_the_results": {"notes": ["At In1, a coarser mesh of k-points changes the gradient by 14%.", "At In3, a coarser mesh of k-points changes the gradient by 6%.", "By Löwdin's projections, In1's p orbital along the axis of Vzz holds 0.71 electrons, and the two across it 0.80 each on average; In2's p orbital along the axis of Vzz holds 0.62 electrons, and the two across it 0.75 each on average; In3's p orbital along the axis of Vzz holds 0.76 electrons, and the two across it 0.73 each on average. These counts move charge from anions to cations, so they compare only between sites with like neighbours, and to about 0.03 electron. In our tests an imbalance of under 0.2 electron followed the gradient poorly.", "At Eu1, Eu2 and Ag, a coarser mesh of k-points may change the gradient by up to a quarter, or by 0.04 × 10²¹ V/m² where it is small.", "Where the asymmetry is near 1, Vzz's sign and axis say little.", "The remaining notes are on the crystal's structure and ground state.", "The magnetic order is undecided, since the lowest states are too close to rank with confidence."]}, "run_times": {"this_property": ["r²SCAN single point with electric field gradients, 2 runs (28 atoms, spin-polarised): 2.5 min (80 k-points) and 3.8 min (144 k-points) on 16 vCPUs (AMD EPYC).", "r²SCAN single point (28 atoms, 160 k-points, spin-polarised): 3.7 min on 16 vCPUs (AMD EPYC).", "Together these used 2.7 vCPU-hours."]}}